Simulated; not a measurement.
{"formula": "Sc2Ge3", "space_group": "Immm", "property": "Raman spectrum", "method": {"name": "harmonic modes at Γ, from force constants by perturbation theory in r²SCAN", "program": "The DFT code, with our own scripts for the modes and their symmetries", "known_error": "In our tests on 8 metals, half of 23 measured Raman lines were met within 2.1%, but three were 13 to 15% off."}, "notes": ["Only a few kinds of bond are examined in naming a mode's motion, so it may also stretch others.", "The lines' areas aren't calculated.", "The k-points can move a metal's low modes far: in our tests a denser mesh raised one by half in one metal, and made a large imaginary one real in another.", "Wavevectors q are in the reciprocal axes of the conventional cell."], "caution": "Some of these results are doubtful; see the notes after them.", "values": {"lines_allowed_by_symmetry": 6, "strongest_line_cm-1": null, "strongest_line_percent_of_area": null, "strongest_line_efficiency_1e-9_per_cm_per_sr": null, "total_efficiency_1e-9_per_cm_per_sr": null, "lines": [{"frequency_cm-1": 113, "symmetry": "B3g", "kinetic_energy_and_motion": "Ge 63%, Sc 37%"}, {"frequency_cm-1": 132, "symmetry": "B1g", "kinetic_energy_and_motion": "Ge 100%; stretches Ge–Ge"}, {"frequency_cm-1": 185, "symmetry": "B2g", "kinetic_energy_and_motion": "Sc 100%"}, {"frequency_cm-1": 188, "symmetry": "Ag", "kinetic_energy_and_motion": "Sc 58%, Ge 42%; stretches Ge–Ge"}, {"frequency_cm-1": 200, "symmetry": "B3g", "kinetic_energy_and_motion": "Sc 63%, Ge 37%"}, {"frequency_cm-1": 272, "symmetry": "Ag", "kinetic_energy_and_motion": "Ge 58%, Sc 42%; stretches Ge–Ge"}], "optical_modes_by_where_symmetry_allows_them": {"Raman": "2Ag + B1g + B2g + 2B3g", "infrared": "2B1u + 2B2u + 2B3u"}}, "structure": {"cell": {"a": 3.837, "b": 6.293, "c": 7.821}, "sites": [["Sc", "4i", 0, 0, 0.273], ["Ge", "2b", 0, 0.5, 0.5], ["Ge", "4g", 0, 0.3018, 0]], "relaxed_in": "r²SCAN", "starting_structure": "a calculated one from the Alexandria database"}, "ground_state": {"method": "r²SCAN", "program": "dft", "energy_above_hull_meV_per_atom": 54, "magnetic_order": "none"}, "notes_on_the_results": {"notes": ["In r²SCAN the crystal has no gap, so any laser would be in resonance.", "Its harmonic spectrum, by frozen waves, has a mode of 42i cm⁻¹ at q = (1/2, 0, 1/2), so the crystal may distort at 0 K, and all of this is for the undistorted structure."]}, "run_times": {"this_property": ["r²SCAN DFPT Γ-point phonons with their ground state (5 atoms, 1,215 k-points): 7.2 min on 16 vCPUs (Intel Xeon)."]}}